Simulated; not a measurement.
{"film": "amorphous In–Ga oxide (In:Ga = 2:1)", "defect": "an oxygen vacancy", "method": "Plane-wave PAW DFT in VASP 6.6.1, with the potentials In_d, Ga_d_GW, Zn, O and H, at 450 eV, in a periodic amorphous cell of about 72 metal atoms, made self-consistent at the one k-point (¼, ¼, ¼). Each run begins with a rough one in PBEsol, which in a charged cell gives a BRMIX warning, as it starts from neutral atoms. Every run is a single point at a structure that r²SCAN relaxed in our DFT code, in a cell that a learned potential had quenched. A defect's structure is a minimum from a search about one site. It needn't be the lowest there, nor its charge the stable one. The cell has one defect for about 100 O, and a uniform background cancels any charge. Its O are matched to the perfect film's by the least movement, which also names any vacant site, and a distance from the defect is from the nearest of that site and its H. r²SCAN and LAK are meta-GGAs, and HSE06 is a screened hybrid. A shift is a core electron's binding energy, as XPS sees it, less its element's mean in the perfect cell. An initial-state shift has no hole, and is that of the depth of r²SCAN's 1s level, for the metals too. A shift with the hole comes from the cost in total energy of taking an electron from one atom's O 1s, In 3d, Ga 2p or Zn 2p shell and out of the cell, while the valence electrons relax, without spin, and the atoms and the other core electrons are held. That cost less the 1s level's depth is set against its mean over eight O, or two atoms of that metal, drawn at random from the perfect cell, and the difference is added to the initial-state shift. A defect's cell is aligned with the perfect one on the levels of the half of the atoms that lie furthest from the defect. The atoms described are any hydroxyl's O, the nearest metal to any H on metal and, where electrons are trapped, the nearby metal or pair of metals whose spheres gain most s electrons in r²SCAN. Beside an H, those must also match the metals that hold the electrons in our DFT code. If that leaves no O or no metal, the most changed one is added, which is that within 4 Å whose 1s level the defect moves most, up or down. In, Ga and Zn count as bonded to O within 2.65, 2.35 and 2.5 Å, and to H within 2.45, 2.2 and 2.25, and H to O within 1.3.", "film's_making": "The film is modelled by 8 cubic, periodic and stoichiometric cells of 180 atoms, with no surface and no hydrogen of their own. A learned potential cooled each from a melt, at 10 K/ps from 1,900 to 700 K, at no pressure. r²SCAN relaxed the cells to zero pressure, though a cube keeps a shear stress of about 1 GPa, and aged them: it put a vacancy (neutral, and +2) or a proton at each O, or a hydride beside each metal atom, relaxed, undid that and relaxed again, and kept any form that was over 0.04 eV lower with no O–O or metal–metal bond. A wider search can still find lower ones. A sputtered or ALD film isn't made so, and its structure may differ.", "known_errors": "An initial-state shift can have the wrong sign beside a defect: in our first 450 or so defects, r²SCAN's hole added 0.4 to 1.0 eV at a hydroxyl, and took 0.3 to 1.0 eV from a metal with trapped electrons, 0.2 ± 0.1 from a hydride's metal and 0.1 ± 0.2 from an O beside a vacancy. Beside a charged defect that was alone, with no free carriers, the shifts would be roughly 0.2 eV higher for each positive charge and lower for each negative one, which can be 100% of them, and that isn't added. The few drawn atoms leave the zero of the shifts with a hole unsure by about 0.04 eV, or 8% of a shift of 0.5 eV. In five defects' cells, a cutoff of 600 eV or four k-points moved r²SCAN's shifts by at most 0.01 eV, or 2% of their mean size. Between gases, such shifts were within about 5% of those of PySCF with all electrons, though each metal had only two or three gases. No larger cell was tried, and no second code has repeated a film.", "lab_check": "Against hydroxyls' measured O 1s shifts in eight crystalline hydroxides and oxyhydroxides, r²SCAN's were 14% (0.16 eV) off on average, mostly too small, which passes our bar of 25%. LAK's and HSE06's were 12% off. In amorphous InGaZnO₄, ZnGa₂O₄ and ZnAl₂O₄, seven separations of O 1s from a metal's line, less the same in that metal's own oxide, were 92% (0.23 eV) off in r²SCAN, which misses that bar, though the sources themselves scatter by 0.1 to 0.3 eV. The shifts of metal–metal bonds in GaSe and InSe had the right sign and were 33% too small, but are too few for a test. No shift at a vacancy or a hydride was checked.", "series": "XPS shifts: oxygen vacancies in amorphous In–Ga oxide (In:Ga = 2:1)", "cell": {"name": "cell 7, site 164", "atoms_with_no_defect": "In48 Ga24 O108", "side_Å": 13.21, "film's_density_g/cm³": 6.44}, "charge": "0", "metals_about_the_vacant_site_in_the_perfect_film": "InGa2", "atoms_within_4_Å_of_the_defect_or_described_below,_by_their_numbers_in_this_cell,_xyz_in_Å": "the vacant site: 0.00 0.00 0.00; Ga 62: 0.76 1.38 -0.72; Ga 58: 1.00 -1.66 0.45; In 28: -0.72 0.93 2.05; O 83: 0.11 -1.27 2.03; O 92: 0.71 -2.30 -1.35; O 117: 2.13 0.45 -1.87; O 114: -0.79 2.71 0.60; O 128: -2.66 0.40 1.12; In 1: -1.50 -1.81 -1.78; O 101: 2.72 -1.04 0.56; O 75: -0.09 2.30 -2.17; O 153: 1.03 1.89 2.46; O 148: -0.58 -0.62 -3.19; O 132: -1.83 -2.77 0.15; O 98: 2.04 2.81 -0.28; Ga 64: 3.53 -0.32 -0.90; In 26: 1.44 -1.42 -3.20; O 113: 1.20 -3.48 1.00; O 134: -2.98 1.93 -1.58; In 29: -3.37 -1.59 1.13; O 85: -3.43 -0.90 -1.75", "about_this_form": ["In r²SCAN this form's highest filled level lies over the conduction edge or within 0.3 eV of it, so in a larger cell the band may take its electrons."], "atoms": [{"line": "O 1s of atom 83", "is": "the most changed O within 4 Å", "neighbours_(and_how_many_O_each_metal_has)": "Ga at 1.86 Å (4 O), In at 2.25 Å (5 O), In at 2.35 Å (6 O), In at 2.41 Å (6 O)", "from_the_defect_Å": 2.4, "in_the_perfect_film": "Ga at 1.90 Å (5 O), In at 2.13 Å (5 O), In at 2.23 Å (6 O), In at 2.52 Å (7 O)", "moved_from_there_Å": 0.27, "initial-state_shift_in_r²SCAN_eV": 0.43, "of_which_the_change_from_the_perfect_film_eV": 0.49, "shift_with_the_hole_eV": {"r²SCAN": 0.08, "LAK": 0.03, "HSE06": 0.04}}, {"line": "Ga 2p of atom 62", "is": "a metal with a share of the trapped electrons", "neighbours": "O at 1.90, 1.97 and 2.02 Å; nearest metal In at 3.17 Å", "from_the_defect_Å": 1.74, "in_the_perfect_film": "O at 1.86, 1.86, 1.92, 1.97 and 2.35 Å; nearest metal In at 3.15 Å", "moved_from_there_Å": 0.15, "s_electrons_gained_in_r²SCAN": 0.14, "initial-state_shift_in_r²SCAN_eV": 0.12, "of_which_the_change_from_the_perfect_film_eV": -0.06, "shift_with_the_hole_eV": {"r²SCAN": -0.87, "LAK": -0.89, "HSE06": -0.98}}, {"line": "Ga 2p of atom 58", "is": "a metal with a share of the trapped electrons", "neighbours": "O at 1.82, 1.86, 1.92 and 1.94 Å; nearest metal In at 3.01 Å", "from_the_defect_Å": 1.99, "in_the_perfect_film": "O at 1.84, 1.90, 1.94, 1.96 and 2.00 Å; nearest metal In at 3.00 Å", "moved_from_there_Å": 0.08, "s_electrons_gained_in_r²SCAN": 0.05, "initial-state_shift_in_r²SCAN_eV": 0.4, "of_which_the_change_from_the_perfect_film_eV": 0.42, "shift_with_the_hole_eV": {"r²SCAN": -0.08, "LAK": -0.13, "HSE06": -0.1}}], "other_atoms_within_4_Å": {"columns": "the atom (and its neighbours), its distance from the defect in Å, its initial-state shift in r²SCAN, and the change in that from the perfect film, in eV", "rows": ["In 28 (6 O, was 7 O) 2.36 0.14 0.10", "O 92 (In3Ga) 2.76 0.94 0.36", "O 117 (InGa3) 2.87 0.69 -0.04", "O 114 (In4, was In4Ga) 2.89 -0.34 0.09", "O 128 (In3Ga) 2.92 0.60 0.00", "In 1 (5 O) 2.95 0.56 0.11", "O 101 (InGa2) 2.96 0.68 0.14", "O 75 (In2Ga) 3.16 -0.03 -0.04", "O 153 (In3) 3.27 -0.55 0.03", "O 148 (In3) 3.30 0.25 0.04", "O 132 (In4) 3.32 0.43 0.05", "O 98 (In3Ga) 3.48 0.30 -0.09", "Ga 64 (4 O) 3.66 0.37 -0.01", "In 26 (6 O) 3.78 0.64 0.05", "O 113 (In3Ga) 3.82 0.24 0.26", "O 134 (In2Ga) 3.89 -0.20 0.01", "In 29 (5 O) 3.89 0.16 0.00", "O 85 (In3) 3.96 0.17 -0.01"]}, "initial-state_shifts_in_r²SCAN_of_the_cell's_107_O": {"mean_change_from_the_perfect_film_of_the_14_within_4_Å_eV": 0.09, "greatest_eV": {"here": 0.94, "at_the_same_sites_in_the_perfect_film": 0.89}, "number_over_+0.8_eV": {"here": 4, "at_the_same_sites_in_the_perfect_film": 3}}, "mean_seconds_for_one_hole_on_16_vCPUs,_with_the_last_two_starting_from_r²SCAN's_orbitals": {"the start in PBEsol": 313, "r²SCAN": 480, "LAK": 823, "HSE06": 2782}, "run_times": ["r²SCAN ground state, with core levels and field gradients, in VASP, 2 runs (179 to 180 atoms): 722 to 745 s each on 16 vCPUs (AMD EPYC).", "single points with a core hole in r²SCAN, then LAK, then HSE06, in VASP, 3 runs (179 atoms): 3,372 to 4,935 s each on 16 vCPUs (AMD EPYC, Intel Xeon).", "LAK ground state, with core levels and field gradients, in VASP (179 atoms): 998 s on 16 vCPUs (Intel Xeon).", "HSE06 ground state, with core levels and field gradients, in VASP (179 atoms): 3,327 s on 16 vCPUs (AMD EPYC)."]}